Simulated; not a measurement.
{"formula": "LiCaNpO5", "space_group": "C2/c", "property": "band gap", "method": {"name": "HSE06, without phonons or spin–orbit coupling, but for the values that name the coupling", "program": "dft", "known_error": "In our three tests on gaps that end in an empty f level, HSE06 without spin–orbit coupling lay 0 to 1.1 eV above the measured optical gap."}, "notes": ["The change that spin–orbit coupling makes to the gap is from HSE06 made self-consistent with it.", "Coordinates of k are in the reciprocal axes of the conventional cell."], "structure": {"cell": {"a": 6.7, "b": 9.272, "c": 7.911, "beta": 115.34}, "sites": [["Li", "4e", 0, 0.0603, 0.25], ["Ca", "4e", 0, 0.4134, 0.25], ["Np", "4c", 0.25, 0.25, 0], ["O", "4e", 0, 0.659, 0.25], ["O", "8f", 0.0263, 0.2025, 0.0816], ["O", "8f", 0.2504, 0.4409, 0.1074]], "relaxed_in": "r²SCAN", "starting_structure": "a calculated one from the Alexandria database"}, "values": {"band_gap_eV": 2.96, "gap_type": "direct", "valence_top_at": "zone-boundary point k = (0, 1, 0)", "conduction_bottom_at": "zone-boundary point k = (0, 1, 0)", "least_direct_gap_eV": 2.96, "band_gap_with_spin_orbit_eV": 2.64, "least_direct_gap_with_spin_orbit_eV": 2.64}, "ground_state": {"method": "r²SCAN", "program": "dft", "energy_above_hull_meV_per_atom": 59, "band_gap_eV": 1.16, "band_gap_with_spin_orbit_eV": 0.93, "magnetic_order": "none"}, "run_times": {"this_property": ["HSE06 single point with band energies, 2 runs (16 atoms): 61 s (3×3×3 k-mesh, bands at 1 k-point) and 3.6 min (63 k-points, bands at 6 k-points) on 16 vCPUs (Intel Xeon).", "HSE06+SOC single point with band energies (16 atoms, 3×3×3 k-mesh, bands at 1 k-point): 8.0 min on 16 vCPUs (Intel Xeon).", "Together these used 3.4 vCPU-hours."]}}